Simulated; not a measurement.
{"reaction": "[Ga(C₃H₂O₄)(H₂O)₄]⁺ + C₃H₂O₄²⁻ ⇌ [Ga(C₃H₂O₄)₂(H₂O)₂]⁻ + 2 H₂O", "what": "Binding of C₃H₂O₄²⁻, to give Ga(III) with 2 × malonate, at a net charge of −1", "ligand": {"name": "malonate", "as_a_neutral_molecule": "C₃H₄O₄", "SMILES_without_its_movable_protons,_and_with_its_donors_numbered": "[O-:1]C(=[O:2])CC([O-:3])=[O:4]"}, "about": "An equilibrium in water at 25 °C and infinite dilution, of the sort that decides what wet etches, cleans and polishes dissolve and keep in solution. A complex here has one central atom, and is given in its lowest form found, with whatever number of bound waters that has. Ions and ligands are crossed to fill series, so many of these species would really precipitate, polymerise or react further, or form too slowly to be seen, and none of that is considered.", "series": ["Binding of C₃H₂O₄²⁻, to give M(III) with 2 × malonate, at a net charge of −1", "Binding of L, with a charge of −2, to give Ga(III) with 2 × L, at a net charge of −1", "Binding of C₃H₂O₄²⁻, to give Ga(III) with n × malonate, at a net charge of +3 − 2n"], "method": {"solvent": "There are two models of the water, both inside a continuum. The fuller one gives each solute 12 explicit outer waters, beyond any that are bound to its centre. The other has no outer waters. The continuum has no hydrogen bonds, and hydrates small or highly charged ions too weakly, so without outer waters a reaction that neutralises charge is often too favourable by many powers of ten.", "structures": "The learned potential OrbMol-v2, with a cheap continuum and corrections from DFT, searched the number of bound waters, the donors, the protons' places, the shape and the conformation. The lowest forms were then relaxed in B3LYP-D4 by PySCF, in C-PCM water with SMD's radii, with def2-SVP on H to F, def2-TZVP on heavier atoms (less the main groups' f functions), and diffuse functions on N, chalcogens and halogens. They were ranked by their free energy in ωB97M-V, the main method, less 8 kJ/mol for each bound water, which is our estimate of its gain from outer waters. The lowest was given outer waters, as were any close second and any likely form with one or two more bound waters, which may last only among outer ones. The lowest of those was then taken, by that method and the potential's vibrations, or by DFT's own where those were in doubt. It's used in every method. The model with no outer waters uses the form from which that cluster was begun, which needn't be its own lowest. Except under its clusters, a species is described below as it is with no outer waters.", "outer_waters": "The learned potential searched about 250 arrangements of the outer waters on that form, and B3LYP-D4 relaxed the whole of the likeliest cluster in which the solute keeps its protons and ligands. Its vibrations are from one-sided differences of DFT's forces, less the potential's estimate of their anharmonic error. A solute X has the chemical potential of X(H₂O)₁₂, less that of (H₂O)₁₂ at a twelfth of the liquid's concentration. One minimum so stands for the liquid's many arrangements. Bound waters may come off as it relaxes, which leaves more than 12 outer ones, and those further ones are subtracted at water's own chemical potential. The solute's conformation isn't searched again among the waters, so it may keep an inner hydrogen bond that they would really open. A free ligand, or an ion with only water's ligands, usually has the mean of two or three independent searches. Any CCSD(T) value with outer waters is ωB97M-V's, plus what CCSD(T) changes in the reaction without them, in which each proton is for this counted as H₃O⁺ less H₂O. There is none if a species has another form among the waters.", "free_energies": "All methods share the terms for nuclear motion: a rigid rotor with B3LYP-D4's unscaled harmonic vibrations, from differences of its forces, with Grimme's free-rotor entropy for modes under about 100 cm⁻¹. Small imaginary wavenumbers, which waters' nearly free turns often give, count as real. The terms include the spin's multiplicity and the symmetry number, which for a complex and its clusters is that of its donors on the nearest ideal polyhedron, halved if it's chiral and its ligand isn't. A linear complex has the whole molecule's, if that is larger. Other forms, conformers and orbital degeneracy aren't counted. Solutes are at 1 mol/L, and water is the pure liquid.", "energies": "Final energies are single points by PySCF, in the def2-TZVPD basis with density fitting, in SMD's continuum of water at 25 °C, with SMD18's radii for Br and I and at least 2 Å for each metal. Elements past Kr have def2's scalar-relativistic core potentials, and there is no other relativity, no spin–orbit coupling and no counterpoise correction. The second continuum is C-PCM, with 1.2 times the van der Waals radii (1.32 Å for H, and at least 2.4 Å for metals) and no surface tensions. The values in a vacuum are on the same structures. There most ions with two or more negative charges don't bind their last electrons, which only the basis holds in.", "water": "With outer waters, a water molecule's chemical potential is the step from (H₂O)₁₂ to (H₂O)₁₃, by the means of about 16 searches of each. Without them, it's that of one molecule in the continuum, at 55.34 mol/L.", "properties": "Charges, spins and Wiberg's bond orders are of ωB97M-V's orbitals in SMD, in intrinsic atomic orbitals that are built on the free atoms' Hartree–Fock orbitals. The frontier levels are that calculation's too, where the lowest empty one is often a diffuse state, and the dipole is about the centre of mass.", "tests": "Of 464 species that were searched again with twice the starts, 13 came out over 14 kJ/mol lower with outer waters, which is 2.5 powers of ten in a constant, and 13 as much higher. The largest fall was 25 kJ/mol. Of 925 searches of outer waters on ions that had several, 1 ended over 25 kJ/mol above their middle one, or the lower of two. Such a stray is left out, but wouldn't be noticed in a complex with a ligand, which nearly always has only one. In 189 reactions with no outer waters, ωB97M-V/def2-QZVPPD was 2.9 kJ/mol from the main method on average (4.2% of their free energies' mean size). In 189 reactions with no outer waters, ωB97M-V by Psi4 was 0.9 kJ/mol from the main method on average (1.3% of their free energies' mean size).", "runs": "The runs below include those on rival forms, whose warnings needn't apply to the forms that are used."}, "results": [{"model": "with 12 outer waters", "equation": "[Ga(C₃H₂O₄)(H₂O)₄]⁺ + C₃H₂O₄²⁻ ⇌ [Ga(C₃H₂O₄)₂(H₂O)₂]⁻ + 2 H₂O", "known_error": "Against 553 binding constants that were measured, or follow from measured constants, ωB97M-V's values with 12 outer waters were 2.5 powers of ten off on average (50% of their mean size), with a mean error of +1.8. The other methods' average misses were: PBE0-D3(BJ) 3.3, r²SCAN-D4 2.9, CCSD(T) 2.5 (on 131). Between like-charged cases that differ only in the ion or the ligand, the 2741 changes were off by 67% of their measured mean size, and 92% of the 1754 of a power of ten or more had the right sign. Within one oxidation state, the 2708 changes were off by 67% of their measured mean size, and 92% of the 1736 of a power of ten or more had the right sign. The check of ωB97M-V, whose marks were 2 powers of ten, 50% and 85%, was missed. For the 172 with a ligand that we class, like this one, as binding by two donors, the mean error was +2.3, with a standard deviation of 1.8. For the 7 with this case's charges, the mean error was +0.3, with a standard deviation of 2.8. For the 7 with this ion, the mean error was +3.3, with a standard deviation of 3.2. For the 6 with this ligand, the mean error was +1.2, with a standard deviation of 2.1.", "scatter": "Independent searches of one solute's outer waters scatter by about 6 kJ/mol, which here is a standard deviation of about 1.5 in the value.", "log₁₀ K of binding": {"ωB97M-V": 8.6, "PBE0-D3(BJ)": 8.4, "r²SCAN-D4": 7.6}, "agreement": "The 3 methods agree in sign, and span 1.0, or 12% of ωB97M-V's value. They share the structures and the model of the water, whose errors aren't in that spread."}, {"model": "with no outer waters", "equation": "[Ga(C₃H₂O₄)(H₂O)₄]⁺ + C₃H₂O₄²⁻ ⇌ [Ga(C₃H₂O₄)₂(H₂O)₂]⁻ + 2 H₂O", "known_error": "Against 553 binding constants that were measured, or follow from measured constants, ωB97M-V's values with no outer waters were 9.3 powers of ten off on average (185% of their mean size), with a mean error of +9.3. The other methods' average misses were: PBE0-D3(BJ) 10.0, r²SCAN-D4 10.1, LC-ωPBE-D3(BJ) 10.4, CCSD(T) 9.1 (on 188). Between like-charged cases that differ only in the ion or the ligand, the 2741 changes were off by 121% of their measured mean size, and 93% of the 1754 of a power of ten or more had the right sign. Within one oxidation state, the 2708 changes were off by 120% of their measured mean size, and 93% of the 1736 of a power of ten or more had the right sign. The check of ωB97M-V, whose marks were 2 powers of ten, 50% and 85%, was missed. For the 172 with a ligand that we class, like this one, as binding by two donors, the mean error was +9.8, with a standard deviation of 4.6. For the 7 with this case's charges, the mean error was +9.1, with a standard deviation of 3.3. For the 7 with this ion, the mean error was +16.2, with a standard deviation of 8.6. For the 6 with this ligand, the mean error was +11.8, with a standard deviation of 3.9.", "log₁₀ K of binding": {"ωB97M-V": 20.4, "PBE0-D3(BJ)": 20.3, "r²SCAN-D4": 20.4, "LC-ωPBE-D3(BJ)": 20.7}, "agreement": "The 4 methods agree in sign, and span 0.4, or 2% of ωB97M-V's value. They share the structures and the model of the water, whose errors aren't in that spread.", "in_another_continuum": {"ωB97M-V in C-PCM": 30.5}}], "free_energy's_parts_kJ_per_mol": {"ωB97M-V energy in a vacuum": -1165.5, "ωB97M-V SMD solvation": 1057.0, "B3LYP-D4 nuclear motion, with spin and symmetry": -7.8, "total with no outer waters": -116.3, "ωB97M-V change to the model with outer waters": 67.2, "total with 12 outer waters": -49.1}, "species": [{"species": "[Ga(C₃H₂O₄)(H₂O)₄]⁺", "spin": "singlet", "coordination_number": 6, "shape": "octahedral", "opposite_each_other": ["H₂O and H₂O", "H₂O and carboxyl O of C₃H₂O₄", "H₂O and carboxyl O of C₃H₂O₄"], "bonds_to_the_centre": [{"donor": "carboxyl O of C₃H₂O₄", "B3LYP-D4_lengths_Å": [1.914, 1.92], "ωB97M-V_bond_orders": [0.5, 0.49]}, {"donor": "H₂O", "B3LYP-D4_lengths_Å": [2.028, 2.037, 2.037, 2.044], "ωB97M-V_bond_orders": [0.38, 0.37, 0.37, 0.37]}], "ωB97M-V_charges_e": {"Ga": 1.36, "C₃H₂O₄": -1.31, "H₂O, on average": 0.24}, "most_positive_proton": {"on": "O", "ωB97M-V_charge_e": 0.453, "B3LYP-D4_bond_length_Å": 0.974}, "ωB97M-V_levels_eV": {"highest filled": -10.176, "lowest empty": 0.309}, "ωB97M-V_dipole_D": 27.47, "ωB97M-V_SMD_solvation_energy_kJ_per_mol": -585.0, "B3LYP-D4_zero_point_energy_kJ_per_mol": 409.8, "symmetry_number": 2, "searched": {"relaxations by the learned potential": 660, "constitutions ranked by DFT": 66, "forms that DFT began to relax": 11}, "other_forms": [{"form": "[Ga(C₃H₃O₄)(OH)(H₂O)₄]⁺", "spin": "singlet", "shape": "octahedral", "donors": {"carboxyl O of C₃H₃O₄": 1, "H₂O": 4, "OH": 1}, "the_ligands'_movable_protons_are_on": {"carboxyl O": 1}, "free_energy_above_it_with_no_outer_waters_kJ_per_mol": {"ωB97M-V": 20.0, "PBE0-D3(BJ)": 15.2, "r²SCAN-D4": 12.9, "LC-ωPBE-D3(BJ)": 22.3}}], "forms_compared_with_outer_waters": {"about": "Each is from its own search, and as DFT left it. Their free energies are by ωB97M-V and the learned potential's vibrations, and are unsure by about 10 kJ/mol. ", "forms": [{"form": "[Ga(C₃H₂O₄)(H₂O)₄]⁺", "spin": "singlet", "shape": "octahedral", "donors": {"carboxyl O of C₃H₂O₄": 2, "H₂O": 4}, "free_energy_kJ_per_mol": 0}, {"form": "[Ga(C₃H₃O₄)(OH)(H₂O)₄]⁺", "spin": "singlet", "shape": "octahedral", "donors": {"carboxyl O of C₃H₃O₄": 1, "H₂O": 4, "OH": 1}, "the_ligands'_movable_protons_are_on": {"carboxyl O": 1}, "free_energy_kJ_per_mol": 30}]}, "its_clusters_with_outer_waters": [{"hydrogen_bonds_given_to_the_outer_waters": 7, "hydrogen_bonds_taken_from_them": 3, "ωB97M-V_charge_on_them_e": 0.47, "B3LYP-D4_bonds_to_the_centre_Å": {"carboxyl O of C₃H₂O₄": [1.952, 1.964], "H₂O": [1.995, 1.998, 2.012, 2.023]}, "ωB97M-V_chemical_potential_less_that_with_no_outer_waters_kJ_per_mol": -66.0}]}, {"species": "C₃H₂O₄²⁻", "spin": "singlet", "ωB97M-V_most_negative_donor's_charge_e": -0.79, "ωB97M-V_levels_eV": {"highest filled": -9.178, "lowest empty": 1.145}, "ωB97M-V_dipole_D": 4.65, "ωB97M-V_SMD_solvation_energy_kJ_per_mol": -908.0, "B3LYP-D4_zero_point_energy_kJ_per_mol": 134.9, "symmetry_number": 1, "searched": {"relaxations by the learned potential": 176, "constitutions ranked by DFT": 1, "forms that DFT began to relax": 2}, "its_clusters_with_outer_waters": [{"hydrogen_bonds_given_to_the_outer_waters": 0, "hydrogen_bonds_taken_from_them": 9, "ωB97M-V_charge_on_them_e": -0.65, "ωB97M-V_chemical_potential_less_that_with_no_outer_waters_kJ_per_mol": -29.5}, {"hydrogen_bonds_given_to_the_outer_waters": 0, "hydrogen_bonds_taken_from_them": 9, "ωB97M-V_charge_on_them_e": -0.65, "ωB97M-V_chemical_potential_less_that_with_no_outer_waters_kJ_per_mol": -34.2}, {"hydrogen_bonds_given_to_the_outer_waters": 0, "hydrogen_bonds_taken_from_them": 9, "ωB97M-V_charge_on_them_e": -0.63, "ωB97M-V_chemical_potential_less_that_with_no_outer_waters_kJ_per_mol": -34.3}]}, {"species": "[Ga(C₃H₂O₄)₂(H₂O)₂]⁻", "spin": "singlet", "coordination_number": 6, "shape": "octahedral", "opposite_each_other": ["H₂O and carboxyl O of C₃H₂O₄", "H₂O and carboxyl O of C₃H₂O₄", "carboxyl O of C₃H₂O₄ and carboxyl O of C₃H₂O₄"], "bonds_to_the_centre": [{"donor": "carboxyl O of C₃H₂O₄", "B3LYP-D4_lengths_Å": [1.941, 1.941, 1.953, 1.953], "ωB97M-V_bond_orders": [0.47, 0.47, 0.45, 0.45]}, {"donor": "H₂O", "B3LYP-D4_lengths_Å": [2.09, 2.091], "ωB97M-V_bond_orders": [0.33, 0.33]}], "ωB97M-V_charges_e": {"Ga": 1.28, "C₃H₂O₄, on average": -1.35, "H₂O, on average": 0.21}, "most_positive_proton": {"on": "O", "ωB97M-V_charge_e": 0.442, "B3LYP-D4_bond_length_Å": 0.972}, "ωB97M-V_levels_eV": {"highest filled": -9.98, "lowest empty": 0.63}, "ωB97M-V_dipole_D": 15.39, "ωB97M-V_SMD_solvation_energy_kJ_per_mol": -374.4, "B3LYP-D4_zero_point_energy_kJ_per_mol": 419.3, "symmetry_number": 1.0, "searched": {"relaxations by the learned potential": 308, "constitutions ranked by DFT": 32, "forms that DFT began to relax": 9}, "other_forms": [{"form": "[Ga(C₃H₂O₄)₂(H₂O)]⁻", "spin": "singlet", "shape": "trigonal bipyramidal", "donors": {"carboxyl O of C₃H₂O₄": 4, "H₂O": 1}, "free_energy_above_it_with_no_outer_waters_kJ_per_mol": {"ωB97M-V": 15.9, "PBE0-D3(BJ)": 9.6, "r²SCAN-D4": 17.5, "LC-ωPBE-D3(BJ)": 9.6}}, {"form": "[Ga(C₃H₂O₄)(C₃H₃O₄)(OH)(H₂O)₂]⁻", "spin": "singlet", "shape": "octahedral", "donors": {"carboxyl O of C₃H₂O₄": 2, "carboxyl O of C₃H₃O₄": 1, "H₂O": 2, "OH": 1}, "the_ligands'_movable_protons_are_on": {"carboxyl O": 1}, "free_energy_above_it_with_no_outer_waters_kJ_per_mol": {"ωB97M-V": 33.1, "PBE0-D3(BJ)": 29.5, "r²SCAN-D4": 26.1, "LC-ωPBE-D3(BJ)": 34.5}}], "B3LYP-D4_harmonic_wavenumbers_cm⁻¹": "73i 38 43 47 73 89 96 102 105 152 161 164 192 200 216 231 255 271 283 335 351 358 369 425 431 447 450 475 514 566 568 650 651 653 680 734 737 822 824 952 956 971 972 980 982 1170 1172 1296 1299 1325 1335 1390 1393 1400 1420 1574 1583 1634 1634 1657 1670 3052 3052 3165 3165 3730 3734 3806 3806", "B3LYP-D4_atoms_Å": "Ga 0.000 0.000 0.000; O 0.649 0.246 1.812; C 1.826 0.684 2.140; O 2.193 0.748 3.317; C 2.751 1.170 1.030; C 2.883 0.271 -0.196; O 1.807 -0.241 -0.700; O 3.999 0.079 -0.693; H 3.744 1.371 1.444; H 2.331 2.125 0.669; O -0.881 -0.482 -1.661; C -0.906 0.239 -2.739; O -1.542 -0.107 -3.740; C -0.089 1.525 -2.768; C -0.208 2.442 -1.555; O -0.160 1.910 -0.377; O -0.315 3.662 -1.722; H -0.326 2.087 -3.677; H 0.971 1.220 -2.823; O -0.045 -2.054 0.391; O -1.896 0.090 0.874; H 0.099 -2.275 1.327; H -0.871 -2.499 0.136; H -1.981 -0.388 1.716; H -2.603 -0.251 0.300", "its_clusters_with_outer_waters": [{"hydrogen_bonds_given_to_the_outer_waters": 4, "hydrogen_bonds_taken_from_them": 8, "ωB97M-V_charge_on_them_e": -0.08, "B3LYP-D4_bonds_to_the_centre_Å": {"carboxyl O of C₃H₂O₄": [1.944, 1.958, 1.985, 1.999], "H₂O": [2.005, 2.013]}, "ωB97M-V_chemical_potential_less_that_with_no_outer_waters_kJ_per_mol": -49.5}], "the_first_cluster's_B3LYP-D4_atoms_Å": "Ga 0.000 0.000 0.000; O 0.350 0.444 1.860; C 1.397 1.020 2.335; O 1.453 1.384 3.523; C 2.575 1.323 1.420; C 2.908 0.333 0.314; O 1.945 -0.243 -0.315; O 4.100 0.142 0.021; H 3.467 1.510 2.027; H 2.321 2.271 0.912; O -0.393 -0.429 -1.869; C -0.064 0.250 -2.900; O -0.432 -0.094 -4.047; C 0.808 1.478 -2.726; C 0.337 2.435 -1.636; O 0.058 1.939 -0.481; O 0.255 3.648 -1.879; H 0.910 2.008 -3.676; H 1.803 1.114 -2.420; O -0.086 -1.949 0.460; O -1.978 0.202 0.314; H -0.510 -2.126 1.349; H -0.556 -2.537 -0.208; H -2.274 0.120 1.262; H -2.532 -0.417 -0.238; O -1.132 3.548 1.522; H -0.703 2.974 0.853; H -1.156 3.019 2.344; O -1.378 -3.455 -1.284; H -0.897 -3.315 -2.136; H -2.166 -2.870 -1.330; O -3.358 -1.483 -1.261; H -4.293 -1.642 -1.064; H -3.316 -1.249 -2.227; O -0.738 1.921 -5.924; H -1.663 1.852 -6.204; H -0.614 1.183 -5.281; O -1.181 2.024 3.974; H -1.353 2.444 4.830; H -0.229 1.756 3.981; O 2.354 -2.409 -2.052; H 3.232 -2.109 -2.371; H 2.121 -1.701 -1.413; O -0.301 4.370 -4.568; H -0.455 3.512 -5.020; H -0.076 4.129 -3.644; O -1.201 -2.326 2.848; H -1.781 -1.533 2.950; H -1.799 -3.087 2.878; O 4.768 -1.033 -2.390; H 5.604 -1.501 -2.249; H 4.551 -0.626 -1.515; O -2.637 0.014 2.902; H -3.568 0.066 3.166; H -2.168 0.752 3.373; O -3.074 -0.946 -3.904; H -3.194 -1.767 -4.405; H -2.120 -0.723 -4.007; O 0.143 -3.000 -3.572; H -0.175 -2.133 -3.886; H 0.979 -2.782 -3.089"}], "run_times": ["a search by a learned potential (OrbMol-v2, with a cheap continuum), with single points by B3LYP-D4 in C-PCM water in PySCF, 3 runs (3 to 25 atoms): 18 to 740 s each on 8 vCPUs (AMD EPYC).", "relaxation of the likeliest forms by B3LYP-D4 in C-PCM water, in PySCF, 2 runs (25 atoms): 643 to 1,172 s each on 8 vCPUs (AMD EPYC).", "a search by a learned potential (OrbMol-v2, with a cheap continuum), with single points and forces by B3LYP-D4 in C-PCM water in PySCF, 3 runs (25 to 31 atoms): 605 to 1,422 s each on 16 vCPUs (AMD EPYC).", "relaxation of the likeliest forms by B3LYP-D4 in C-PCM water, in PySCF, 2 runs (3 to 9 atoms): 17 to 71 s each on 4 vCPUs (AMD EPYC).", "vibrations by B3LYP-D4 in C-PCM water, in PySCF, 2 runs (3 to 9 atoms): 5 to 139 s each on 4 vCPUs (AMD EPYC).", "def2-TZVPD single points in PySCF, in four functionals in SMD water, and in ωB97M-V also in C-PCM and a vacuum, 4 runs (3 to 22 atoms): 11 to 788 s each on 4 vCPUs (AMD EPYC).", "def2-TZVPD single points in PySCF, in four functionals in SMD water, and in ωB97M-V also in C-PCM and a vacuum, 9 runs (22 to 28 atoms): 489 to 1,266 s each on 8 vCPUs (AMD EPYC).", "vibrations by B3LYP-D4 in C-PCM water, in PySCF, 5 runs (22 to 28 atoms): 599 to 1,902 s each on 16 vCPUs (AMD EPYC).", "a search of outer waters by a learned potential (OrbMol-v2, with a cheap continuum), 6 runs (45 to 61 atoms): 874 to 1,576 s each on 32 vCPUs (AMD EPYC).", "relaxation with outer waters by B3LYP-D4 in C-PCM water, in PySCF, 4 runs (45 to 58 atoms): 764 to 1,092 s each on 16 vCPUs (AMD EPYC, Intel Xeon).", "def2-TZVPD single points in PySCF, in three functionals in SMD water, 3 runs (58 to 61 atoms): 1,048 to 1,291 s each on 32 vCPUs (AMD EPYC).", "relaxation with outer waters by B3LYP-D4 in C-PCM water, in PySCF, 2 runs (61 atoms): 1,384 to 1,764 s each on 32 vCPUs (Intel Xeon).", "vibrations with outer waters by B3LYP-D4 in C-PCM water, in PySCF, 10 runs (45 to 61 atoms): 1,426 to 3,961 s each on 32 vCPUs (AMD EPYC).", "def2-TZVPD single points in PySCF, in three functionals in SMD water, 3 runs (45 atoms): 601 to 664 s each on 16 vCPUs (AMD EPYC).", "relaxation of the likeliest forms by B3LYP-D4 in C-PCM water, in PySCF (31 atoms): 997 s on 16 vCPUs (AMD EPYC)."]}